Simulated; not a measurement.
{"formula": "Cu5Au6Sb", "space_group": "P2/m", "property": "optical response and colour of a metal", "method": {"name": "r²SCAN", "program": "dft", "known_error": "In our tests on 21 metals, its reflectance near 633 nm missed the measured one by 4 percentage points in the median, but by 19 to 28 in copper, TiN and AuAl₂, and in an earlier test by 38 in VN."}, "notes": ["The spectrum is that of independent particles, without local fields or spin–orbit coupling. The free electrons' damping isn't calculated, but taken as 0.1 eV. The transitions between bands are smeared by 0.1 eV, and their lifetimes, which would smooth peaks and dips, are left out.", "A reflectance is a flat surface's at normal incidence, and the colour is that of its mirror reflection in daylight. They and ε are means over polarisations. The film is free-standing and has that mean ε, and the sunlight is AM1.5G. The sphere is far smaller than the wavelength, and a value for a range is a mean over photon energy.", "r²SCAN puts the filled d bands of Cu and Au too high, so any transitions from them begin too low, in a true metal by some tenths of an eV.", "The lowest plasmon is taken as the first energy at which ε₁ rises through zero with an ε₂ under 2, or under 5 if that zero is sharp."], "values": {"unscreened_plasma_energy_of_free_electrons_eV": 5.71, "least_unscreened_plasma_energy_over_polarisations_eV": 5.48, "polarisation_of_plasmon_and_onset": "none, as they are those of the mean ε", "lowest_plasmon_eV": null, "interband_onset_eV": null, "reflectance_percent": {"450 nm": 55, "550 nm": 65, "633 nm": 71, "650 nm": 72}, "permittivity_at_633_nm": {"ε1": -13, "ε2": 13}, "interband_ε2": {"0.5 eV": 146, "0.75 eV": 79, "1 eV": 46, "1.25 eV": 28, "1.5 eV": 17, "2 eV": 12, "3 eV": 9.3, "5 eV": 5.7}, "plasmonic_quality_−ε1/ε2_at_633_nm": 0.99, "colour_CIELAB": {"L*": 85, "a*": 1, "b*": 9, "C*": 9}, "sunlight_absorbed_by_an_opaque_piece_percent": 26, "daylight_through_a_10_nm_film_percent": 32, "width_of_hyperbolic_range_eV": 0.0, "absorption_of_a_small_sphere_in_water_um2_per_um3": {"400 to 700 nm": 22, "700 to 1350 nm": 2.7}, "mean_interband_ε2_from_800_to_2500_nm": 55}, "structure": {"cell": {"a": 4.175, "b": 7.151, "c": 6.569, "beta": 106.21}, "sites": [["Cu", "1a", 0, 0, 0], ["Cu", "2m", 0.3237, 0, 0.663], ["Cu", "2n", 0.323, 0.5, 0.6534], ["Au", "2j", 0.5, 0.2212, 0], ["Au", "4o", 0.1783, 0.2397, 0.3442], ["Sb", "1b", 0, 0.5, 0]], "relaxed_in": "r²SCAN", "starting_structure": "a calculated one from the Alexandria database"}, "ground_state": {"method": "r²SCAN", "program": "dft", "energy_above_hull_meV_per_atom": 72, "magnetic_order": "none"}, "notes_on_the_results": {"notes": ["The free electrons' plasma energy is 5.71 eV (5.9 along b, 5.7 nearly perpendicular to the bc plane and 5.5 at 9° from c). The mean ε₁ first rises through zero at 8.96 eV, but with an ε₂ of 2.9 that is too damped to count as a plasmon. With such a loss a zero counts only if its width is under a fifth of its energy, and this one's width is more than that energy. The mean ε has no plasmon up to 22 eV.", "The mean ε₂ of the transitions between bands is already over 1 at 0.3 eV, the lowest energy that is looked at, so no onset is given.", "At 633 nm, depending on the polarisation, the reflectance runs from 68 to 72%, a contrast of 4 points.", "The absorption of a small sphere of it in water has no strong, clear peak between 0.5 and 5 eV, but rises to 83 μm² per μm³ by 5 eV. The sphere's plasmon needs ε₁ near −3.5 and a small ε₂."]}, "run_times": {"this_property": ["r²SCAN single point with independent-particle optics (12 atoms, 320 k-points, 171 bands, k·p interpolation between the k-points): 46 s on 16 vCPUs (AMD EPYC)."]}}